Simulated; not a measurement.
{"series": "surface segregation, as the dopant changes (its sublattice: cation sites; crystal: GaN; face: (0001)-2×2 with metal adatoms; cover: none)", "what_changes": "the dopant", "about": "These values are gathered from the members' own records, and the series may have further members that aren't given here. A pair of members is compared in the methods that have both. The methods disagree on it if two put it in opposite orders, each by more than any stated margin, and it's otherwise too close to tell if one is within that margin. Signs are counted likewise. A percentage is null where the mean size is within the margin. Agreement between methods doesn't show that they're right.", "quantities": [{"quantity": "the segregation energy from a deep layer to the lowest site in the outermost layer of the atoms that it replaces, with any cover left in place, in eV", "methods_and_checks": ["Plane-wave PAW DFT on slabs in the DFT code, with no zero-point terms. The structures were relaxed with r²SCAN+rVV10, and any other method is a single point on those. This sort of step missed our check against measurements. Against 6 measured segregation enthalpies on Si(001) and Ge(001), r²SCAN+rVV10 was off by 0.29 eV on average (53% of their mean size), and too low in 4. On the same structures the error was 0.30 eV (53%) in HSE06-D3(BJ), 0.26 eV (47%) in rev-vdW-DF2, 0.28 eV (51%) in RPBE. Of 9 differences over 0.3 eV between those cases, r²SCAN+rVV10 had the right sign in 8, and was off by 0.39 eV (72%) on average. The references are all one laboratory's, from growth that may not have reached equilibrium, and no compound was checked. RPBE has no dispersion term, so can put a state that dispersion binds, as it does a large adsorbed molecule, far too high. The methods' agreement is therefore also counted without it. "], "members": [{"member": "Al", "r²SCAN+rVV10": 2.21, "HSE06-D3(BJ)": 2.21, "rev-vdW-DF2": 2.26, "RPBE": 2.26}, {"member": "B", "r²SCAN+rVV10": 0.94, "HSE06-D3(BJ)": 0.89, "rev-vdW-DF2": 1.48, "RPBE": 1.46, "ωB97M-V": 0.95}, {"member": "Be", "note": "Its own record lists a doubt. Its deep reference's carrier lies at the surface, so the value depends on that depth.", "r²SCAN+rVV10": 1.68, "HSE06-D3(BJ)": 1.69, "rev-vdW-DF2": 1.92, "RPBE": 1.94}, {"member": "Ca", "note": "Its own record lists a doubt. Its deep reference's carrier lies at the surface, so the value depends on that depth.", "r²SCAN+rVV10": -0.26, "HSE06-D3(BJ)": -0.08, "rev-vdW-DF2": -0.27, "RPBE": -0.4}, {"member": "Ge", "note": "Its own record lists a doubt.", "r²SCAN+rVV10": -1.92, "HSE06-D3(BJ)": -2.14, "rev-vdW-DF2": -1.45, "RPBE": -1.48}, {"member": "In", "r²SCAN+rVV10": -1.3, "HSE06-D3(BJ)": -1.31, "rev-vdW-DF2": -1.37, "RPBE": -1.45}, {"member": "Mg", "note": "Its own record lists a doubt. Its deep reference's carrier lies at the surface, so the value depends on that depth.", "r²SCAN+rVV10": 0.82, "HSE06-D3(BJ)": 0.92, "rev-vdW-DF2": 0.72, "RPBE": 0.75}, {"member": "Sc", "r²SCAN+rVV10": 2.6, "HSE06-D3(BJ)": 2.74, "rev-vdW-DF2": 2.58, "RPBE": 2.55}, {"member": "Si", "note": "Its own record lists a doubt.", "r²SCAN+rVV10": 0.64, "HSE06-D3(BJ)": 0.41, "rev-vdW-DF2": 1.18, "RPBE": 1.08}, {"member": "Sn", "note": "Its own record lists a doubt.", "r²SCAN+rVV10": -3.11, "HSE06-D3(BJ)": -3.35, "rev-vdW-DF2": -2.7, "RPBE": -2.77}, {"member": "Y", "note": "Its own record lists a doubt.", "r²SCAN+rVV10": 1.62, "HSE06-D3(BJ)": 1.75, "rev-vdW-DF2": 1.6, "RPBE": 1.48}, {"member": "Zn", "note": "Its own record lists a doubt. Its deep reference's carrier lies at the surface, so the value depends on that depth.", "r²SCAN+rVV10": -0.43, "HSE06-D3(BJ)": -0.45, "rev-vdW-DF2": -0.58, "RPBE": -0.7}], "agreement": {"margin": 0.03, "all methods but RPBE": {"on_each_member's_sign": {"agree": 12, "disagree": 0}, "on_each_pair's_order": {"agree": 63, "disagree": 2, "too_close_to_tell": 1}}, "all methods": {"on_each_member's_sign": {"agree": 12, "disagree": 0}, "on_each_pair's_order": {"agree": 61, "disagree": 2, "too_close_to_tell": 3}}, "HSE06-D3(BJ) against r²SCAN+rVV10": {"on_each_member's_sign": {"agree": 12, "disagree": 0}, "on_each_pair's_order": {"agree": 64, "disagree": 1, "too_close_to_tell": 1}, "mean_difference": -0.0175, "mean_absolute_difference_as_percent_of_the_mean_size": 7.6, "mean_absolute_difference_in_changes_between_members_as_percent_of_their_mean_size": 8.3}, "rev-vdW-DF2 against r²SCAN+rVV10": {"on_each_member's_sign": {"agree": 12, "disagree": 0}, "on_each_pair's_order": {"agree": 65, "disagree": 1}, "mean_difference": 0.157, "mean_absolute_difference_as_percent_of_the_mean_size": 14.9, "mean_absolute_difference_in_changes_between_members_as_percent_of_their_mean_size": 14.9}, "RPBE against r²SCAN+rVV10": {"on_each_member's_sign": {"agree": 12, "disagree": 0}, "on_each_pair's_order": {"agree": 63, "disagree": 1, "too_close_to_tell": 2}, "mean_difference": 0.102, "mean_absolute_difference_as_percent_of_the_mean_size": 16.4, "mean_absolute_difference_in_changes_between_members_as_percent_of_their_mean_size": 16.0}}}, {"quantity": "the segregation energy from a deep layer to the lowest site in the second outermost layer of the atoms that it replaces, with any cover left in place, in eV", "methods_and_checks": ["Plane-wave PAW DFT on slabs in the DFT code, with no zero-point terms. The structures were relaxed with r²SCAN+rVV10, and any other method is a single point on those. This sort of step missed our check against measurements. Against 6 measured segregation enthalpies on Si(001) and Ge(001), r²SCAN+rVV10 was off by 0.29 eV on average (53% of their mean size), and too low in 4. On the same structures the error was 0.30 eV (53%) in HSE06-D3(BJ), 0.26 eV (47%) in rev-vdW-DF2, 0.28 eV (51%) in RPBE. Of 9 differences over 0.3 eV between those cases, r²SCAN+rVV10 had the right sign in 8, and was off by 0.39 eV (72%) on average. The references are all one laboratory's, from growth that may not have reached equilibrium, and no compound was checked. RPBE has no dispersion term, so can put a state that dispersion binds, as it does a large adsorbed molecule, far too high. The methods' agreement is therefore also counted without it. "], "members": [{"member": "Al", "r²SCAN+rVV10": 0.34, "HSE06-D3(BJ)": 0.36, "rev-vdW-DF2": 0.37, "RPBE": 0.39}, {"member": "B", "r²SCAN+rVV10": -0.8, "HSE06-D3(BJ)": -0.8, "rev-vdW-DF2": -0.83, "RPBE": -0.94}, {"member": "Be", "note": "Its own record lists a doubt. Its deep reference's carrier lies at the surface, so the value depends on that depth.", "r²SCAN+rVV10": -0.74, "HSE06-D3(BJ)": -0.74, "rev-vdW-DF2": -0.76, "RPBE": -0.79}, {"member": "Ca", "note": "Its own record lists a doubt. Its deep reference's carrier lies at the surface, so the value depends on that depth.", "r²SCAN+rVV10": -2.04, "HSE06-D3(BJ)": -1.88, "rev-vdW-DF2": -1.85, "RPBE": -1.89}, {"member": "Ge", "note": "Its own record lists a doubt. The program warned of one of its states in rev-vdW-DF2 and RPBE.", "r²SCAN+rVV10": -1.23, "HSE06-D3(BJ)": -1.4, "rev-vdW-DF2": -1.05, "RPBE": -1.07}, {"member": "In", "r²SCAN+rVV10": -0.81, "HSE06-D3(BJ)": -0.77, "rev-vdW-DF2": -0.81, "RPBE": -0.82}, {"member": "Mg", "note": "Its own record lists a doubt. Its deep reference's carrier lies at the surface, so the value depends on that depth.", "r²SCAN+rVV10": -0.6, "HSE06-D3(BJ)": -0.54, "rev-vdW-DF2": -0.57, "RPBE": -0.52}, {"member": "Sc", "r²SCAN+rVV10": -0.8, "HSE06-D3(BJ)": -0.67, "rev-vdW-DF2": -0.65, "RPBE": -0.67}, {"member": "Si", "note": "Its own record lists a doubt.", "r²SCAN+rVV10": -0.03, "HSE06-D3(BJ)": -0.09, "rev-vdW-DF2": 0.04, "RPBE": 0.0}, {"member": "Sn", "note": "Its own record lists a doubt. The program warned of one of its states in rev-vdW-DF2.", "r²SCAN+rVV10": -2.14, "HSE06-D3(BJ)": -2.3, "rev-vdW-DF2": -1.91, "RPBE": -1.94}, {"member": "Y", "note": "Its own record lists a doubt.", "r²SCAN+rVV10": -1.92, "HSE06-D3(BJ)": -1.79, "rev-vdW-DF2": -1.67, "RPBE": -1.71}, {"member": "Zn", "note": "Its own record lists a doubt. Its deep reference's carrier lies at the surface, so the value depends on that depth.", "r²SCAN+rVV10": -0.67, "HSE06-D3(BJ)": -0.68, "rev-vdW-DF2": -0.7, "RPBE": -0.7}], "agreement": {"margin": 0.03, "all methods but RPBE": {"on_each_member's_sign": {"agree": 11, "disagree": 1}, "on_each_pair's_order": {"agree": 60, "disagree": 2, "too_close_to_tell": 4}}, "all methods": {"on_each_member's_sign": {"agree": 11, "disagree": 1}, "on_each_pair's_order": {"agree": 60, "disagree": 2, "too_close_to_tell": 4}}, "HSE06-D3(BJ) against r²SCAN+rVV10": {"on_each_member's_sign": {"agree": 11, "disagree": 0, "too_close_to_tell": 1}, "on_each_pair's_order": {"agree": 60, "disagree": 1, "too_close_to_tell": 5}, "mean_difference": 0.0117, "mean_absolute_difference_as_percent_of_the_mean_size": 7.8, "mean_absolute_difference_in_changes_between_members_as_percent_of_their_mean_size": 14.0}, "rev-vdW-DF2 against r²SCAN+rVV10": {"on_each_member's_sign": {"agree": 11, "disagree": 0, "too_close_to_tell": 1}, "on_each_pair's_order": {"agree": 61, "disagree": 2, "too_close_to_tell": 3}, "mean_difference": 0.0875, "mean_absolute_difference_as_percent_of_the_mean_size": 10.0, "mean_absolute_difference_in_changes_between_members_as_percent_of_their_mean_size": 14.2}, "RPBE against r²SCAN+rVV10": {"on_each_member's_sign": {"agree": 11, "disagree": 0, "too_close_to_tell": 1}, "on_each_pair's_order": {"agree": 60, "disagree": 1, "too_close_to_tell": 5}, "mean_difference": 0.065, "mean_absolute_difference_as_percent_of_the_mean_size": 10.2, "mean_absolute_difference_in_changes_between_members_as_percent_of_their_mean_size": 14.9}}}]}